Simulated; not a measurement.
{"formula": "SrCaSn2S4", "space_group": "P2/m", "property": "spin–orbit splittings at the band edges", "method": {"name": "r²SCAN with spin–orbit coupling", "program": "dft", "known_error": "In our tests on 11 semiconductors with no atom heavier than tellurium, r²SCAN's split-off energies were typically 5% under the measured ones (in Carrier and Wei, arXiv:cond-mat/0403409), while its gaps are usually too narrow, and its spin splittings have had only one test against measurement (Sakano et al., arXiv:1205.3005)."}, "notes": ["The bands, and so the gap, were made self-consistent with spin–orbit coupling, with no atom moved.", "The crystal has an inversion, which with time reversal keeps every level twofold, so no band's spins are split.", "Coordinates of k are in the reciprocal axes of the conventional cell.", "The remaining notes are on the crystal's structure and ground state.", "The gap in r²SCAN+rVV10 is typically 20 to 30% too narrow, by our tests."], "values": {"r²SCAN_gap_without_the_coupling_eV": 1.47, "r²SCAN_gap_with_the_coupling_eV": 1.43, "valence_top_at": "zone-boundary point k = (0, 0, 0.5)", "conduction_bottom_at": "zone-boundary point k = (0, 0, 0.5)", "valence_spin_splitting_meV": 0, "valence_spin_splitting_coefficient_α_eV_Å": 0, "conduction_spin_splitting_meV": 0, "conduction_spin_splitting_coefficient_α_eV_Å": 0}, "structure": {"cell": {"a": 7.148, "b": 4.126, "c": 7.2, "beta": 109.29}, "sites": [["Sr", "1a", 0, 0, 0], ["Ca", "1e", 0.5, 0.5, 0], ["Sn", "1f", 0, 0.5, 0.5], ["Sn", "1g", 0.5, 0, 0.5], ["S", "2m", 0.259, 0, 0.7557], ["S", "2n", 0.257, 0.5, 0.2484]], "relaxed_in": "r²SCAN+rVV10", "starting_structure": "a calculated one from the Alexandria database"}, "ground_state": {"method": "r²SCAN+rVV10", "program": "dft", "energy_above_hull_meV_per_atom": 105, "magnetic_order": "none"}, "notes_on_the_results": {"notes": ["Without the coupling, neither edge is a threefold level that lies clear of the other bands, so no split-off energy is given."]}, "run_times": {"this_property": ["r²SCAN single point, 2 runs (8 atoms): 8 s (54 k-points) and 15 s (210 k-points) on 4 vCPUs (AMD EPYC).", "r²SCAN single point with band energies, 2 runs (8 atoms, 54 k-points): 11 s (bands at 18 k-points) and 14 s (bands at 116 k-points) on 4 vCPUs (AMD EPYC).", "r²SCAN+SOC single point with band energies (8 atoms, 54 k-points, with a search for the band edges over many further k-points): 9 s on 16 vCPUs (AMD EPYC).", "Together these used 5.6 vCPU-minutes."]}}